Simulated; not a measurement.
{"formula": "Pd3Pt5", "space_group": "R-3m", "property": "relaxed structure and formation energy", "method": {"name": "r²SCAN", "program": "dft", "known_error": "On alloys and other crystals with few anions or none in our tests, it missed measured formation enthalpies by 0.05 eV per atom and volumes by 1.5% on average. Its competing phases and elements may have used any of our builds. Put on one zero, their energies agreed within 0.13 meV per atom in nine of ten, but about one magnetic run in fifty ended in another state."}, "notes": ["A learned potential took the relaxation's first steps, and DFT finished it. No distortion of lower symmetry was looked for, except any that an order of spins or orbitals brings, so the crystal may be unstable against one.", "The values with spin–orbit coupling rest on a further run, with no atom moved and the spins started along c. All the others leave it out.", "The hull is built from a list of measured and predicted phases of these elements, in the same method. Most of those were relaxed by a learned potential and then loosely by DFT, which in a few left the potential's cell as it was.", "In our tests the cohesive energies of 22 transition metals missed by 0.4 eV per atom on average, and a compound carries its elements' errors in proportion.", "The states at the Fermi level are averaged over about 0.1 eV.", "A label such as Pt1 counts that element's sites, in the structure's order.", "The formation energy is relative to fcc Pd (ferromagnetic in r²SCAN, unlike the real metal; the moments lower that metal by about 10 meV per Pd atom) and fcc Pt."], "caution": "Some of these results are doubtful; see the notes after them.", "values": {"formation_energy_eV_per_atom": -0.036, "energy_above_hull_meV_per_atom": 0, "cohesive_energy_eV_per_atom": 5.12, "band_gap_eV": 0.0, "states_at_fermi_level_per_eV_per_atom": 1.93, "unenhanced_sommerfeld_coefficient_mJ_per_K2_per_mol_of_atoms": 4.56, "density_g_per_cm3": 17.78, "volume_Å3_per_atom": 15.11, "magnetic_order": "ferromagnetic", "kind_of_order_is_decided_in_this_method": false, "net_moment_μB_per_formula_unit": 0.57, "formation_energy_with_spin_orbit_eV_per_atom": -0.04, "band_gap_with_spin_orbit_eV": 0.0, "dimensions_of_bonding": 3, "is_polar": false, "nearest_neighbours_Å": {"Pd–Pd": 2.77, "Pd–Pt": 2.77, "Pt–Pt": 2.77}, "neighbours": {"Pd": "4 Pd at 2.77 Å and 8 Pt (2 at 2.77 and 6 at 2.78 Å) [cuboctahedron]", "Pt1": "6 Pt at 2.77 Å and 6 Pd at 2.78 Å [cuboctahedron]", "Pt2": "6 Pd at 2.77 Å and 6 Pt at 2.78 Å [cuboctahedron]", "Pt3": "8 Pt (6 at 2.77 and 2 at 2.78 Å) and 4 Pd at 2.78 Å [cuboctahedron]"}, "lowest_mixture_of_other_formulas": [{"formula": "PdPt3", "space_group": "Cmmm", "share_of_atoms": 0.5, "formation_energy_eV_per_atom": -0.03, "structure_is_from": "Alexandria"}, {"formula": "PdPt", "space_group": "R-3m", "share_of_atoms": 0.5, "formation_energy_eV_per_atom": -0.04, "structure_is_from": "the Materials Project"}], "energy_above_that_mixture_meV_per_atom": -1}, "structure": {"cell": {"a": 5.539, "c": 13.649}, "sites": [["Pd", "9d", 0.5, 0, 0.5], ["Pt", "3a", 0, 0, 0], ["Pt", "3b", 0, 0, 0.5], ["Pt", "9e", 0.5, 0, 0]], "relaxed_in": "r²SCAN", "before_relaxation": {"source": "a calculated one from the Alexandria database", "space_group": "R-3m", "cell": {"a": 5.593, "c": 13.761}, "sites": [["Pd", "9d", 0.5, 0, 0.5], ["Pt", "3a", 0, 0, 0], ["Pt", "3b", 0, 0, 0.5], ["Pt", "9e", 0.5, 0, 0]]}}, "notes_on_the_results": {"notes": ["Learned potentials relaxed some other structures of this formula and put them higher, and DFT didn't calculate them, so one may still be lower. The nearest is in space group P4/mmm, and is estimated to lie about 15 meV per atom higher.", "The relaxed crystal is itself among the listed phases, one from Alexandria.", "The magnetic order is undecided, since the lowest states are too close to rank with confidence. DFT often gives a metal weak moments that the real one lacks, so this one's may not be real.", "Its states at the Fermi level have no value with spin–orbit coupling, since the ground state and the further runs with it and without it don't all have the same net moment, which may or may not be the coupling's doing.", "The moments vanish in a run with spin–orbit coupling, so the magnetic order that is given may exist only without it."]}, "run_times": {"relaxation_and_ground_state": ["The learned potential PET-MAD, first guess at the structure, which DFT may not use (8 atoms): 10 s on 4 vCPUs (AMD EPYC).", "r²SCAN single point, 11 runs (8 atoms): from 9 s (4×4×4 k-mesh, spin-polarised) to 89 s (9×9×9 k-mesh, spin-polarised) on 4 vCPUs (Intel Xeon), summing to 6.3 min.", "r²SCAN relaxation, 4 runs (8 atoms): from 16 s (7×7×7 k-mesh, spin-polarised, 5 steps) to 32 s (9×9×9 k-mesh, spin-polarised, 4 steps) on 16 vCPUs (Intel Xeon), summing to 84 s.", "r²SCAN single point with band energies (8 atoms, 9×9×9 k-mesh, bands at 189 k-points, spin-polarised): 43 s on 16 vCPUs (Intel Xeon).", "r²SCAN single point with density of states (8 atoms, 196 k-points, 1,568-point k-mesh for the density of states, spin-polarised): 16 s on 16 vCPUs (Intel Xeon).", "r²SCAN+SOC single point with density of states, 2 runs (8 atoms, 196 k-points, 1,568-point k-mesh for the density of states): 64 to 69 s each on 16 vCPUs (Intel Xeon).", "r²SCAN+SOC single point with density of states (8 atoms, 196 k-points, 1,568-point k-mesh for the density of states): 5.5 min on 16 vCPUs (Intel Xeon).", "Together these used 3.1 vCPU-hours."]}}